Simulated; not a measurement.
{"formula": "MnCoGe", "space_group": "P4/nmm", "property": "relaxed structure and formation energy", "method": {"name": "r²SCAN", "program": "dft", "known_error": "On magnetic metals in our tests, it missed measured formation enthalpies by 0.08 eV per atom and volumes by 2% on average. Its competing phases and elements may have used any of our builds. Put on one zero, their energies agreed within 0.13 meV per atom in nine of ten, but about one magnetic run in fifty ended in another state."}, "notes": ["A learned potential took the relaxation's first steps, and DFT finished it. No distortion of lower symmetry was looked for, except any that an order of spins or orbitals brings, so the crystal may be unstable against one.", "The hull is built from a list of measured and predicted phases of these elements, in the same method. Most of those were relaxed by a learned potential and then loosely by DFT, which in a few left the potential's cell as it was.", "In our tests the cohesive energies of 22 transition metals missed by 0.4 eV per atom on average, and a compound carries its elements' errors in proportion.", "The states at the Fermi level are averaged over about 0.1 eV.", "The formation energy is relative to antiferromagnetic δ-Mn (lower in r²SCAN than its usual form), ferromagnetic fcc Co (lower in r²SCAN than its usual form) and diamond Ge.", "r²SCAN puts the magnetic metals Cr, Fe and Co too low in energy beside many of their compounds, so one that has been made can seem unstable, most of all where that element is among its competing phases. In our tests, the formation energies of CoSb, Co₂P, Zr₂Co, HfCo₂, FeGe, FeSi and Cr₃Si lay about 0.1 to 0.2 eV per atom above measured ones, but those of Pt's alloys with Cr or Fe (CrPt₃, FePt, FePt₃ and Fe₃Pt) lay about as far below.", "r²SCAN can give a metal moments that are too large, or that the real one lacks, and can choose the wrong order.", "r²SCAN's large moments on Mn made several metals' volumes over 5% too large in our tests."], "caution": "Some of these results are doubtful; see the notes after them.", "structure": {"origin_choice": 2, "cell": {"a": 3.738, "c": 5.885}, "sites": [["Mn", "2c", 0.25, 0.25, 0.3144], ["Co", "2a", 0.75, 0.25, 0], ["Ge", "2c", 0.25, 0.25, 0.7561]], "relaxed_in": "r²SCAN", "before_relaxation": {"source": "a calculated one from the Alexandria database", "space_group": "P4/nmm", "origin_choice": 2, "cell": {"a": 3.684, "c": 5.952}, "sites": [["Mn", "2c", 0.25, 0.25, 0.3161], ["Co", "2a", 0.75, 0.25, 0], ["Ge", "2c", 0.25, 0.25, 0.7438]]}}, "values": {"formation_energy_eV_per_atom": -0.196, "energy_above_hull_meV_per_atom": 45, "cohesive_energy_eV_per_atom": 4.14, "band_gap_eV": 0.0, "states_at_fermi_level_per_eV_per_atom": 0.47, "unenhanced_sommerfeld_coefficient_mJ_per_K2_per_mol_of_atoms": 1.1, "density_g_per_cm3": 7.53, "volume_Å3_per_atom": 13.71, "magnetic_order": "antiferromagnetic", "kind_of_order_is_decided_in_this_method": true, "net_moment_μB_per_formula_unit": 0.0, "dimensions_of_bonding": 3, "is_polar": false, "nearest_neighbours_Å": {"Co–Ge": 2.36, "Mn–Ge": 2.6}, "neighbours": {"Mn": "5 Ge (1 at 2.60 and 4 at 2.68 Å) and 4 Co at 2.63 Å", "Co": "4 Ge at 2.36 Å, 4 Mn at 2.63 Å and 4 Co at 2.64 Å [cuboctahedron]", "Ge": "4 Co at 2.36 Å and 5 Mn (1 at 2.60 and 4 at 2.68 Å)"}, "shortest_distances_of_other_pairs_Å": {"Mn–Mn": 3.43, "Ge–Ge": 3.74}, "lowest_mixture_of_other_formulas": [{"formula": "Co2MnGe", "space_group": "Fm-3m", "share_of_atoms": 0.667, "formation_energy_eV_per_atom": -0.272, "structure_is_from": "the Materials Project"}, {"formula": "Mn5Ge3", "space_group": "P6_3/mcm", "share_of_atoms": 0.267, "formation_energy_eV_per_atom": -0.193, "structure_is_from": "the Materials Project"}, {"formula": "Ge", "share_of_atoms": 0.067}], "energy_above_that_mixture_meV_per_atom": 36}, "measured": ["Measured on MnCoGe (orthorhombic TiNiSi-type, Pnma): saturation moment per atom 1.287 μB (literature measurement).", "Measured on MnCoGe (Pnma): saturation moment per atom 1.387 μB (polycrystal, 5 K, SQUID magnetometry).", "Measured on MnCoGe (TiNiSi type, Pnma): saturation moment per atom 1.29 μB."], "notes_on_the_results": {"notes": ["The crystal lies 45 meV per atom above another structure of this formula, one built by analogy with a form of MnRhGe, in space group Ima2. That structure has a formation energy of −0.242 eV per atom and 12.9 Å³ per atom, and is listed with 18 atoms in its primitive cell. On its own mesh of k-points, that structure's gap is zero in r²SCAN.", "Another structure of this formula, one from the Materials Project in space group Pnma, lies 24 meV per atom below the crystal."]}, "run_times": {"relaxation_and_ground_state": ["The learned potential PET-OMat, first guess at the structure, which DFT may not use (6 atoms): 9 s on 4 vCPUs (AMD EPYC).", "r²SCAN single point, 12 runs (spin-polarised): from 8 s (6 atoms, 108 k-points) to 40 s (12 atoms, 256 k-points, light settings) on 4 vCPUs (AMD EPYC), summing to 4.2 min.", "r²SCAN single point, 6 runs (12 atoms, spin-polarised): from 9 s to 13 s (both of those: 256 k-points, light settings) on 16 vCPUs (AMD EPYC), summing to 64 s.", "r²SCAN relaxation, 4 runs (spin-polarised): from 12 s (6 atoms, 490 k-points, 7 steps) to 23 s (12 atoms, 240 k-points, 7 steps) on 16 vCPUs (AMD EPYC), summing to 67 s.", "r²SCAN single point with band energies (12 atoms, 588 k-points, bands at 149 k-points, spin-polarised): 22 s on 16 vCPUs (AMD EPYC).", "Together these used 58 vCPU-minutes."]}}